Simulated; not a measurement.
{"formula": "Sr2CuInO3S", "space_group": "P4/nmm", "property": "refractive index and optical absorption", "method": {"name": "r²SCAN by independent particles, moved to HSE06's gap, without excitons, local fields, phonons or spin–orbit coupling", "program": "dft", "known_error": "In our tests on 54 crystals with direct gaps over 1.2 eV, it missed the refractive index measured below the gap by 3% on average, while Abbe numbers were about a quarter too high, and absorption near the edge was often only half the measured."}, "notes": ["The onsets share the error of HSE06's gap. In our tests on 80 compounds of Cu or Ag, HSE06 missed the measured gap by 0.35 eV on average, and was usually too narrow.", "The remaining notes are on the crystal's structure and ground state.", "r²SCAN puts Cu's and Ag's filled d levels too high, so such a compound's gap is typically 0.8 to 1.5 eV too narrow, and can close."], "caution": "Some of these results are doubtful; see the notes after them.", "values": {"refractive_index_at_long_wavelengths": 2.16, "electronic_permittivity": 4.66, "refractive_index_at_589_nm": 2.3, "refractive_index_at_589_nm_by_polarisation": {"across c": 2.32, "along c": 2.26}, "birefringence_at_long_wavelengths": 0.024, "birefringence_at_589_nm": 0.055, "abbe_number": null, "onset_of_direct_absorption_at_1_per_μm_eV": 2.13, "onset_above_band_gap_eV": 0.12, "onset_of_direct_absorption_at_10_per_μm_eV": 3.86, "direct_absorption_at_589_nm_per_μm": 0.88, "efficiency_of_an_ideal_solar_cell_0.5_μm_thick_by_direct_absorption_percent": 17.6}, "structure": {"origin_choice": 2, "cell": {"a": 4.09, "c": 15.518}, "sites": [["Sr", "2c", 0.25, 0.25, 0.1767], ["Sr", "2c", 0.25, 0.25, 0.4132], ["Cu", "2a", 0.75, 0.25, 0], ["In", "2c", 0.25, 0.25, 0.6998], ["O", "2c", 0.25, 0.25, 0.5651], ["O", "4f", 0.75, 0.25, 0.276], ["S", "2c", 0.25, 0.25, 0.9158]], "relaxed_in": "r²SCAN", "starting_structure": "a calculated one from the Materials Cloud three-dimensional crystals database, as copied in the data set Massive Atomic Diversity"}, "ground_state": {"method": "r²SCAN", "program": "dft", "energy_above_hull_meV_per_atom": 68, "magnetic_order": "none"}, "notes_on_the_results": {"notes": ["Every transition is moved up by 0.81 eV, which makes the least direct gap 2.01 eV, as in HSE06. That is also its band gap.", "The transition across r²SCAN's least direct gap, at Γ, is weak: its Kane energy 2|p|²/m is 0.70 eV, as a mean over polarisations (1.1 across c and 0.00 along c). That is summed over the 2 transitions within about 0.03 eV of the lowest. The first transition at that point whose mean Kane energy is 1 eV or more lies 0.53 eV higher.", "Some polarisation reaches 1 per μm at 2.06 eV, and at 2.54 eV all of them do, a spread of 0.48 eV. By axis, it is first reached at 2.06 eV across c and 2.54 eV along c. In between, the strongest absorption falls back to 1.9 per μm, at 2.54 eV.", "Up to 9 eV, the mean ε₂, smoothed, has a peak of 7.2 at 7.8 eV.", "Light of 589 nm lies above the direct gap, so the index there is the real part of a complex one, which we haven't tested and which can change fast with the wavelength. The mean index rises by 0.0783 from 656 to 486 nm, for an Abbe number of 16.6, which doesn't count, since the crystal absorbs at or near those wavelengths.", "Sunlight (AM1.5G) offers 14.4 mA/cm² above the band gap of 2.01 eV, of which a film 500 nm thick on a mirror, with no reflection at its front, absorbs 11.2. With only the radiative loss of a perfect absorber with that gap, a film's efficiency would be 17.6%."]}, "run_times": {"this_property": ["HSE06 single point (16 atoms, 98 k-points): 20 s on 16 vCPUs (AMD EPYC).", "r²SCAN single point with independent-particle optics, 2 runs (16 atoms, 64 k-points): 13 s (1 k-point for the optics, 42 empty bands) and 3.1 min (74 empty bands) on 4 vCPUs (AMD EPYC).", "Together these used 19 vCPU-minutes."]}}